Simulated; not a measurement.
{"formula": "Ca2GeS3", "space_group": "Immm", "property": "Seebeck coefficient against doping and temperature", "of": {"carriers": "holes"}, "method": {"name": "Boltzmann equation at a constant relaxation time, on HSE06's bands with spin–orbit coupling, as our own script fitted them to its levels and r²SCAN's", "program": "The DFT code and BoltzTraP2 26.3.1", "known_error": "In our only tests with gaps over 1 eV in r²SCAN, on three oxides and TiCoSb, whose gaps reach 2.2 eV, it fell short of all 14 measured coefficients, typically by a third."}, "notes": ["BoltzTraP2 interpolated the bands from 556 k-points that symmetry leaves distinct, and misses further points near the edges by about 1 meV.", "Each mass is that of one parabolic band with as many holes and the same conductivity or Seebeck coefficient.", "While one sign of carrier conducts, the coefficient depends on how the relaxation time changes with energy, and not on its length. The second set of values has scattering in proportion to the density of states, which in doped crystals missed measurements by more, nearly always falling short, and sometimes had the wrong sign.", "The highest power factor is sought among the dopings of 10¹⁷ to 10²¹ per cm³ that give the coefficient the carriers' own sign, and leave the Fermi level within 0.5 eV of the gap.", "Doping only moves the Fermi level in the static crystal's bands, which is crude at 10²¹ per cm³. Phonon drag and polarons are left out, and whether the crystal can be so doped or so heated isn't calculated.", "The remaining notes are on the crystal's structure and ground state.", "The gap in r²SCAN is typically 20 to 30% too narrow, by our tests."], "caution": "Some of these results are doubtful; see the notes after them.", "structure": {"cell": {"a": 3.977, "b": 5.61, "c": 11.949}, "sites": [["Ca", "4i", 0, 0, 0.3341], ["Ge", "2a", 0, 0, 0], ["S", "2d", 0.5, 0, 0.5], ["S", "4j", 0.5, 0, 0.1624]], "relaxed_in": "r²SCAN", "starting_structure": "a calculated one from the Alexandria database"}, "values": {"net_doping_per_cm3": [1e+18, 1e+19, 1e+20, 1e+21], "seebeck_coefficient_microvolt_per_K": {"300 K": [625, 427, 232, 69], "600 K": [694, 496, 298, 105], "900 K": [724, 526, 327, 126]}, "seebeck_coefficient_with_scattering_by_density_of_states_microvolt_per_K": {"300 K": [587, 390, 204, 69], "600 K": [681, 483, 288, 115], "900 K": [722, 524, 327, 133]}, "seebeck_coefficient_by_axis_microvolt_per_K": {"a": {"300 K": [603, 404, 207, 24], "600 K": [655, 457, 258, 70], "900 K": [695, 497, 299, 117]}, "b": {"300 K": [627, 429, 235, 71], "600 K": [697, 499, 301, 107], "900 K": [726, 527, 329, 126]}, "c": {"300 K": [582, 384, 188, 25], "600 K": [644, 446, 248, 71], "900 K": [690, 492, 295, 121]}}, "conductivity_over_relaxation_time_1e18_per_ohm_m_s": {"300 K": [0.062, 0.62, 6.2, 57], "600 K": [0.059, 0.59, 5.8, 55], "900 K": [0.056, 0.56, 5.5, 52]}, "conductivity_over_relaxation_time_by_axis_1e18_per_ohm_m_s": {"a": {"300 K": [0.01, 0.1, 0.96, 5.3], "600 K": [0.0073, 0.073, 0.7, 4.6], "900 K": [0.0058, 0.058, 0.56, 4.3]}, "b": {"300 K": [0.17, 1.7, 17, 160], "600 K": [0.17, 1.6, 16, 160], "900 K": [0.16, 1.6, 16, 150]}, "c": {"300 K": [0.006, 0.059, 0.54, 2.4], "600 K": [0.0038, 0.038, 0.36, 2.2], "900 K": [0.0029, 0.029, 0.28, 2.1]}}, "fermi_level_below_the_valence_band_top_eV": {"300 K": [-0.13, -0.06, 0.0, 0.13], "600 K": [-0.3, -0.18, -0.06, 0.12], "900 K": [-0.49, -0.31, -0.13, 0.1]}, "conductivity_mass_in_electron_masses": {"300 K": [0.45, 0.45, 0.46, 0.49], "600 K": [0.48, 0.48, 0.48, 0.51], "900 K": [0.51, 0.51, 0.51, 0.54]}, "seebeck_mass_in_electron_masses": {"300 K": [2.8, 2.8, 2.7, 2.4], "600 K": [2.4, 2.4, 2.3, 1.9], "900 K": [2.0, 2.0, 2.0, 1.6]}, "highest_power_factor_over_relaxation_time_1e10_W_per_m_K2_s": {"300 K": 38, "600 K": 75, "900 K": 94}, "doping_at_that_power_factor_per_cm3": {"300 K": 3e+20, "600 K": 4e+20, "900 K": 5e+20}, "seebeck_coefficient_at_that_power_factor_microvolt_per_K": {"300 K": 158, "600 K": 172, "900 K": 184}, "gap_of_these_bands_eV": 2.19}, "ground_state": {"method": "r²SCAN", "program": "dft", "energy_above_hull_meV_per_atom": 107, "magnetic_order": "none"}, "notes_on_the_results": {"notes": ["The bands are r²SCAN's, corrected by a fit to HSE06's own levels at 63 k-points. Near the edges the fit misses a point that is left out of it by about 2 meV, on average.", "The bands have a gap of 2.19 eV, against a gap of 1.76 eV in r²SCAN with spin–orbit coupling.", "Within 0.3 eV of their top, the valence bands have maxima at a point near k = (0.12, 0.5, 0.5) (4 valleys). Here k is in the reciprocal axes of the conventional cell. Valleys with a barrier of under 15 meV between them count as one.", "The values without an axis are for grains of all orientations side by side. It can conduct under 5% as well along a and along c as it does at best, so the coefficient there is of little use."]}, "run_times": {"this_property": ["r²SCAN+SOC single point with band energies, 5 runs (6 atoms, 64 k-points): from 15 s (bands at 65 k-points) to 49 s (bands at 204 k-points) on 16 vCPUs (Intel Xeon), summing to 1.9 min.", "r²SCAN+SOC single point with band energies, 2 runs (6 atoms, 64 k-points): 7 s (bands at 4 k-points) and 9 s (bands at 15 k-points) on 4 vCPUs (AMD EPYC).", "Gaussian-process model of a hybrid's correction to the bands, 3 runs: 1 to 2 s each on 4 vCPUs (AMD EPYC), summing to 4 s.", "HSE06+SOC single point with band energies, 2 runs (6 atoms, 48 k-points, light settings): 48 s (bands at 20 k-points) and 88 s (bands at 28 k-points) on 16 vCPUs (Intel Xeon).", "BoltzTraP2, band interpolation and Boltzmann transport (6 atoms, 4 bands, 556 irreducible k-points): 25 s on 4 vCPUs (AMD EPYC).", "BoltzTraP2, band interpolation and search for valleys (6 atoms, 4 bands, 556 irreducible k-points): 21 s on 4 vCPUs (AMD EPYC).", "Together these used 72 vCPU-minutes."]}}